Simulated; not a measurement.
{"formula": "K2TeI6", "space_group": "P2_1/c", "property": "point defect", "of": {"defect": "Ba on K's site"}, "method": {"name": "DD-RSH-CAM supercell at one k-point, with the atoms held where r²SCAN+rVV10 left them after a search in PBEsol, and corrected for its size", "program": "VASP 6.6.1, with our DFT code for the band gap and the permittivities, our DFT code for the search for higher spins, and pydefect 0.10.1 for the correction", "known_error": "Seventeen donors' levels were 0.19 eV from measured ones on average, but the six deeper than 0.1 eV were 0.4 off and the worst 1.7."}, "notes": ["Charges from +1 to −1 were calculated, in a supercell of 54 atoms whose images lie 11.4 Å apart. There, at one mean-value k-point, away from Γ, VASP relaxed eleven defect structures with PBEsol, and then, with r²SCAN+rVV10, the best at each charge that the defect held. A relaxation stops, often at its first step in the second functional, once it is predicted to gain under 4 meV more in the first or 8 meV in the second, and that gain is counted. One that runs out of steps may have up to 50 meV left. The size correction (after Kumagai and Oba) uses a static permittivity of 8.2 to 8.8 by axis.", "VASP then ran DD-RSH-CAM on four of the defect's structures and on the perfect cell, with the atoms held. Those are the states that were stable in r²SCAN or might become so, and the hybrid hasn't tested any other charge. The valence-band top is the perfect cell's highest level, moved by r²SCAN's step from its k-point to the true top, and the gap of 2.7 eV is DD-RSH-CAM's by our DFT code. These values leave out spin–orbit coupling, which narrows the ground state's gap by 0.24 eV. DD-RSH-CAM's share of exact exchange falls from 100% at short range to 19% at long range, which is the inverse of the crystal's electronic permittivity, and is half way between at 0.4 Å.", "Only the nearest neighbours are listed, so longer bonds may be left out.", "The remaining notes are on the crystal's structure and ground state.", "The gap of a halide in r²SCAN+rVV10 is typically 25 to 35% too narrow, by our tests.", "With spin–orbit coupling a gap in r²SCAN+rVV10 is usually too narrow, so it needn't be nearer the real one than the gap without."], "caution": "Some of these results are doubtful; see the notes after them.", "values": {"host_band_gap_eV": 2.69, "stable_charges": [1, 0, -1], "further_charges_may_be_stable": true, "transition_levels": [{"charges": "+1/0", "above_valence_band_eV": 2.1, "below_conduction_band_eV": 0.6}, {"charges": "0/-1", "above_valence_band_eV": null, "below_conduction_band_eV": null}]}, "structure": {"cell": {"a": 7.889, "b": 8.269, "c": 13.759, "beta": 124.45}, "sites": [["K", "4e", 0.2818, 0.0854, 0.7532], ["Te", "2a", 0, 0, 0], ["I", "4e", 0.1636, 0.0047, 0.2533], ["I", "4e", 0.2307, 0.6976, 0.0382], ["I", "4e", 0.3529, 0.1968, 0.0466]], "relaxed_in": "r²SCAN+rVV10", "starting_structure": "a calculated one from the Materials Project"}, "ground_state": {"method": "r²SCAN+rVV10", "program": "our DFT code", "energy_above_hull_meV_per_atom": 0, "magnetic_order": "none"}, "notes_on_the_results": {"notes": ["As the Fermi level rises through the gap, the defect's charge goes from +1 to 0, then −1. (+1/0) lies 2.10 eV above the valence-band top and 0.60 eV below the conduction-band bottom.", "At a charge of +1, it has 8 I at 3.55 to 3.80 Å, where K had 8 I at 3.52 to 3.86 Å. At a charge of 0, with one unpaired electron and 56% of the atoms' spin on one Te, it has 8 I at 3.49 to 3.85 Å, where K had 8 I at 3.52 to 3.86 Å. At a charge of −1, it has 8 I at 3.32 to 3.95 Å, where K had 8 I at 3.52 to 3.86 Å, and 2 I atoms have moved 0.7 to 0.9 Å off their sites.", "Where a closed shell's last filled and first empty orbitals lay close in energy and were at least partly localised, our DFT code relaxed it in r²SCAN+rVV10 both without spin and as a triplet. For the charge of −1, where they lay 0.51 eV apart, the triplet was then relaxed in VASP too, and there it lies 0.01 eV higher than the closed shell. So the spin at −1 is unsure in r²SCAN+rVV10. Our DFT code then ran DD-RSH-CAM on both spins, each held at its own structure in r²SCAN+rVV10. In DD-RSH-CAM the triplet at −1 is 0.10 eV higher than the closed shell. That is too near for DD-RSH-CAM to settle the spin. At the closed shell's structure instead, the triplet puts a carrier into a band. No state with opposed spins and no net moment was sought.", "At a charge of −1 at least one starting structure didn't settle, or rearranged the whole cell, and is left out. At a charge of −1 the extra electrons spread widely from each of the search's usual starting structures that settled in PBEsol, whose conduction band lies too low. So four distorted starting structures were relaxed again at a k-point where that band lies 0.20 eV higher. The lowest structure that kept those electrons localised was relaxed in r²SCAN+rVV10 at the usual k-point, and kept them there too.", "No starting structure put a second electron into the first one's distortion, so a state with two may lie lower than any here, which would deepen its level or add one.", "In the study in r²SCAN, the last electron at a charge of −1 is bound hardly more deeply, if at all, than one that traps itself in the perfect crystal, which gains 0.26 eV with its self-interaction avoided. So it may belong or pass to the host, and that charge may not be stable.", "At one or more charges, the potentials at the distant atoms, on which the correction for the supercell's size is aligned, disagree among themselves. So that correction is unusually uncertain there, and the values that it's likeliest to spoil aren't given.", "The remaining notes are on the crystal's structure and ground state.", "Only estimates put some other structures of this formula higher, so one may still be lower. They rest partly on a stored DFT result in our DFT code's r²SCAN, shifted by a fit to the scale of our DFT code's r²SCAN+rVV10, and partly on a structure that a learned potential relaxed, and DFT didn't.", "The ground state's band edges weren't searched for again with spin–orbit coupling, so its gap with that may be too wide."]}, "run_times": {"this_property": ["Our DFT code, r²SCAN DFPT permittivity and Born charges with their ground state (18 atoms, 24 k-points, further k-points of its own for the field's response): 3.3 min on 16 vCPUs (Intel Xeon).", "Our DFT code, RPA@r²SCAN dielectric matrix at one q-point with its ground state (18 atoms, 1 k-point, 3,087 empty bands, 100 eV screening cutoff): 3.0 min on 16 vCPUs (Intel Xeon).", "Our DFT code, DD-RSH-CAM single point (18 atoms, 18 k-points): 3.9 min on 32 vCPUs (Intel Xeon).", "Our DFT code, DD-RSH-CAM's screened stand-in single point with band energies (18 atoms, 18 k-points, bands at 4 k-points): 7.7 min on 32 vCPUs (Intel Xeon).", "Our DFT code, r²SCAN single point (18 atoms, 18 k-points): 20 s on 4 vCPUs (AMD EPYC).", "Our DFT code, r²SCAN single point (18 atoms, 60 k-points): 16 s on 16 vCPUs (AMD EPYC).", "Our DFT code, r²SCAN single point with band energies, 6 runs (18 atoms): from 9 s (36 k-points, bands at 4 k-points) to 25 s (18 k-points, bands at 56 k-points) on 16 vCPUs (AMD EPYC), summing to 86 s.", "Our DFT code, HSE06 single point with band energies (18 atoms, 18 k-points, bands at 4 k-points): 3.4 min on 32 vCPUs (AMD EPYC).", "Our DFT code, r²SCAN DFPT Γ-point phonons, permittivity and Born charges with their ground state (18 atoms, 24 k-points, further k-points of its own for the field's response): 3.5 min on 16 vCPUs (Intel Xeon).", "pydefect, finite-size charge corrections, 25 runs: 2 to 4 s each on 4 vCPUs, summing to 72 s.", "Our DFT code, r²SCAN+rVV10 relaxation of a supercell's atoms, to compare its spins, 2 runs (54 atoms, 1 k-point): 3.0 min (2 steps) and 21 min (spin-polarised, 9 steps) on 4 vCPUs (Intel Xeon).", "Our DFT code, DD-RSH-CAM single point of a supercell, to compare its spins, 3 runs (54 atoms, 1 k-point): from 4.4 min to 9.7 min (spin-polarised) on 4 vCPUs (Intel Xeon), summing to 22 min.", "Its runs, timed or not, include those on the perfect crystal, and the semilocal search for the defect's structures."]}}